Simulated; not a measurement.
{"formula": "Sc3Ru2Ag", "space_group": "P4/mmm", "property": "Bader charges", "method": {"name": "r²SCAN, with Bader's analysis of the density", "program": "our DFT code", "known_error": "In our tests on over 100 crystals, our DFT code's and VASP's mean charges of an element differed by 0.01 e in the median, and by about 0.3 e at most, in perchlorates, where our DFT code's match a calculation with all the electrons."}, "notes": ["A Bader charge is not an oxidation state: in a salt it's usually smaller, and in an alloy it also counts how the atoms share the space.", "Our own script averages the atoms' charges, and gives any maximum of the density on a bond between two like atoms of a non-metal or metalloid to those atoms.", "Electrons between the atoms, as in an electride, count as an atom's unless the density has a maximum there."], "structure": {"cell": {"a": 3.245, "c": 9.973}, "sites": [["Sc", "1a", 0, 0, 0], ["Sc", "2g", 0, 0, 0.3086], ["Ru", "2h", 0.5, 0.5, 0.1634], ["Ag", "1d", 0.5, 0.5, 0.5]], "relaxed_in": "r²SCAN", "starting_structure": "a calculated one, made by putting other elements into a structure from the Materials Project or the Crystallography Open Database and relaxing it with the learned potential PET-OMat"}, "values": {"mean_charges_e": {"Sc": 1.49, "Ru": -1.69, "Ag": -1.1}, "mean_basin_volumes_Å3": {"Sc": 10.7, "Ru": 23.9, "Ag": 25.2}}, "ground_state": {"method": "r²SCAN", "program": "our DFT code", "energy_above_hull_meV_per_atom": 0, "magnetic_order": "none"}, "run_times": {"this_property": ["Our DFT code, r²SCAN single point with Bader charges (6 atoms, 864 k-points): 17 s on 4 vCPUs (AMD EPYC)."]}}